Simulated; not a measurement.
{"material": "amorphous Sn₀.₆Nb₀.₄O₂.₂ on monolayer WS₂", "family": "amorphous insulators on monolayer channels", "design": {"channel": "WS2", "host": "Sn", "guest": "Nb", "share": 0.4, "nitrogen": 0}, "what": "one cell of amorphous Sn₀.₆Nb₀.₄O₂.₂", "formula": "Nb14Sn21O77", "method": "Quenched from the melt with the learned potential PET-MAD, which also gave the vibrations, and relaxed with its cell in r²SCAN (our DFT code). The gap with vibrations is from one snapshot, so its difference from the gap at rest is noisy. A gap is at Γ. It passes over one filled level for every 20 anions, and up to as many empty ones that are spread over fewer than ten atoms. The optical permittivity is from r²SCAN in VASP.", "check_against_measurements": {"summary": "This method failed its check, against 20 barriers for holes by photoemission on MoS₂ and WS₂ of one or more layers. A change of insulator was 1.31 eV off (root mean square), where 0.5 was allowed and predicting no change gives 1.28. The values were 1.0 eV off, and the worst, one each of TiO₂ and ZnO, 2.5 eV. Three changes of channel on silica were 0.95 eV off, against 0.57. Six conduction edges by internal photoemission were from 0.4 eV too low to 1.4 eV too high. These figures are from before hydrogen was tethered to the anions in the melt. The channel's gap, which the barrier for electrons subtracts, is unchecked, as are the density, the permittivity and the bonds.", "properties": {}}, "caveats": ["By our own rule, a cell is partly crystallised if its cations' strongest Bragg peak is over half a perfect crystal's. Glassy ones have 0.15 to 0.4 of it, and some lie between.", "The hybrid's gaps of these glasses can miss those of real films by about 2 eV either way. Silica's is 9.9 eV against a measured 8.9 (Afanas'ev and Stesmans, 2000)."], "quench_ps": 14.7, "partly_crystallised": false, "density_g_cm3": 4.699, "optical_permittivity_zz": 3.589, "gap_ev": {"r2scan": 3.033, "hse06": 4.112, "dielectric_dependent_pbe0": 5.143, "dielectric_dependent_pbe0_with_vibrations": 4.964}, "cations": {"Nb": {"anions_around": 5.714, "median_bond_angstrom": 1.948}, "Sn": {"anions_around": 5.19, "median_bond_angstrom": 2.022}}, "largest_force_left_ev_angstrom": 0.052, "structure_from_learned_potential": {"lattice_angstrom": [[12.172, 0.0, 0.0], [0.0, 12.172, 0.0], [0.0, 0.0, 12.172]], "sites_fractional": [["O", 0.3198, 0.2151, 0.8015], ["O", 0.1314, 0.637, 0.2515], ["O", 0.5284, 0.5691, 0.8883], ["Sn", 0.4891, 0.412, 0.9093], ["Nb", 0.332, 0.2862, 0.484], ["O", 0.4655, 0.0395, 0.7864], ["O", 0.8929, 0.263, 0.3733], ["Sn", 0.0436, 0.271, 0.9751], ["Sn", 0.4449, 0.0453, 0.4908], ["O", 0.3699, 0.8306, 0.7819], ["Nb", 0.2482, 0.3506, 0.7361], ["O", 0.2723, 0.6114, 0.0702], ["O", 0.6895, 0.6281, 0.1834], ["Nb", 0.6901, 0.3469, 0.6774], ["Sn", 0.8219, 0.1679, 0.8132], ["Nb", 0.1419, 0.461, 0.3634], ["O", 0.0569, 0.8916, 0.424], ["O", 0.9549, 0.149, 0.9113], ["Sn", 0.4908, 0.1953, 0.7514], ["O", 0.8224, 0.412, 0.5632], ["O", 0.2114, 0.7179, 0.6128], ["O", 0.9308, 0.7484, 0.29], ["Sn", 0.7078, 0.4679, 0.4521], ["Sn", 0.0446, 0.4883, 0.8207], ["O", 0.1826, 0.0362, 0.2297], ["O", 0.6487, 0.7845, 0.4433], ["O", 0.1023, 0.3279, 0.7989], ["Nb", 0.9317, 0.8875, 0.5415], ["O", 0.3263, 0.4127, 0.61], ["O", 0.6493, 0.5516, 0.6208], ["O", 0.2606, 0.986, 0.6238], ["O", 0.147, 0.0832, 0.4551], ["O", 0.6181, 0.4196, 0.0214], ["O", 0.7234, 0.8863, 0.2416], ["O", 0.841, 0.2796, 0.6978], ["Sn", 0.6888, 0.9302, 0.3935], ["Sn", 0.7892, 0.7448, 0.212], ["O", 0.4976, 0.2397, 0.917], ["O", 0.8583, 0.0131, 0.7899], ["O", 0.9662, 0.7376, 0.5173], ["O", 0.5395, 0.3609, 0.7466], ["Nb", 0.0581, 0.7351, 0.3664], ["O", 0.1281, 0.8614, 0.8289], ["O", 0.7212, 0.4541, 0.8057], ["O", 0.4184, 0.6372, 0.5054], ["O", 0.8184, 0.5883, 0.4445], ["O", 0.6343, 0.3409, 0.5374], ["Sn", 0.1341, 0.0945, 0.6207], ["O", 0.4443, 0.182, 0.5925], ["O", 0.2211, 0.238, 0.6151], ["O", 0.3633, 0.1616, 0.4041], ["O", 0.5845, 0.0484, 0.4066], ["O", 0.0682, 0.5939, 0.4409], ["O", 0.4239, 0.3854, 0.4182], ["O", 0.1133, 0.0775, 0.7863], ["Nb", 0.2972, 0.5839, 0.6147], ["Nb", 0.7761, 0.406, 0.9574], ["O", 0.3346, 0.4207, 0.8444], ["Nb", 0.0259, 0.9764, 0.8559], ["O", 0.8064, 0.5651, 0.9703], ["O", 0.378, 0.6787, 0.2694], ["Sn", 0.4265, 0.5423, 0.3576], ["O", 0.2094, 0.427, 0.2281], ["O", 0.1977, 0.3248, 0.4131], ["O", 0.1197, 0.4219, 0.9851], ["O", 0.5037, 0.9282, 0.5934], ["O", 0.9719, 0.2721, 0.1309], ["O", 0.7291, 0.3997, 0.303], ["O", 0.0328, 0.942, 0.6425], ["O", 0.8729, 0.7567, 0.0725], ["Sn", 0.3405, 0.2039, 0.9675], ["Sn", 0.9403, 0.5581, 0.548], ["Sn", 0.6363, 0.6068, 0.7777], ["Sn", 0.2481, 0.4545, 0.0753], ["O", 0.3415, 0.9445, 0.4087], ["O", 0.9164, 0.8355, 0.8648], ["Nb", 0.4999, 0.8988, 0.744], ["Sn", 0.7758, 0.8659, 0.7821], ["O", 0.7505, 0.2571, 0.9291], ["Nb", 0.2569, 0.7146, 0.1877], ["O", 0.264, 0.5369, 0.4228], ["Nb", 0.1975, 0.973, 0.3674], ["O", 0.0316, 0.4153, 0.5076], ["O", 0.7605, 0.7048, 0.8279], ["O", 0.6314, 0.9074, 0.8336], ["Nb", 0.89, 0.6885, 0.9388], ["O", 0.4851, 0.4816, 0.2154], ["O", 0.5873, 0.5677, 0.4059], ["Sn", 0.5739, 0.6808, 0.5373], ["O", 0.6625, 0.191, 0.7284], ["O", 0.7976, 0.4059, 0.1175], ["O", 0.9819, 0.152, 0.5979], ["O", 0.3556, 0.0535, 0.0235], ["O", 0.9287, 0.3888, 0.9103], ["O", 0.838, 0.9683, 0.4467], ["O", 0.3912, 0.6103, 0.7141], ["Sn", 0.6415, 0.4748, 0.179], ["O", 0.989, 0.4498, 0.2814], ["O", 0.2567, 0.8448, 0.1055], ["O", 0.1774, 0.5073, 0.7169], ["Sn", 0.2264, 0.8503, 0.7033], ["Sn", 0.2125, 0.0017, 0.0749], ["Nb", 0.894, 0.3444, 0.2408], ["O", 0.0246, 0.6218, 0.9174], ["O", 0.372, 0.3548, 0.0417], ["O", 0.8099, 0.8459, 0.6281], ["O", 0.9449, 0.5576, 0.7093], ["O", 0.1813, 0.1876, 0.0185], ["O", 0.5804, 0.745, 0.6922], ["O", 0.1913, 0.8134, 0.3121], ["O", 0.0681, 0.9791, 0.003], ["Sn", 0.9332, 0.2874, 0.5342]]}, "structure_after_r2scan": {"lattice_angstrom": [[12.124, -0.135, 0.088], [-0.135, 12.367, 0.08], [0.088, 0.08, 11.847]], "sites_fractional": [["O", 0.318, 0.2134, 0.8079], ["O", 0.1274, 0.638, 0.2515], ["O", 0.5267, 0.5592, 0.8924], ["Sn", 0.4891, 0.4021, 0.9168], ["Nb", 0.3376, 0.29, 0.4814], ["O", 0.4578, 0.033, 0.7924], ["O", 0.8829, 0.2654, 0.3812], ["Sn", 0.0388, 0.2683, 0.9765], ["Sn", 0.459, 0.0555, 0.4804], ["O", 0.3703, 0.8241, 0.7816], ["Nb", 0.2506, 0.346, 0.739], ["O", 0.2721, 0.61, 0.0617], ["O", 0.6972, 0.6307, 0.1752], ["Nb", 0.6881, 0.3402, 0.6843], ["Sn", 0.8104, 0.1603, 0.8198], ["Nb", 0.1418, 0.4636, 0.3667], ["O", 0.0642, 0.8906, 0.4327], ["O", 0.9494, 0.1482, 0.9092], ["Sn", 0.4854, 0.1871, 0.7589], ["O", 0.8208, 0.4159, 0.5729], ["O", 0.2122, 0.7126, 0.6226], ["O", 0.9368, 0.7551, 0.2902], ["Sn", 0.7054, 0.476, 0.4601], ["Sn", 0.051, 0.4858, 0.8272], ["O", 0.1786, 0.0237, 0.2279], ["O", 0.6508, 0.7911, 0.4248], ["O", 0.102, 0.326, 0.7987], ["Nb", 0.9302, 0.8874, 0.5413], ["O", 0.3307, 0.4122, 0.6141], ["O", 0.6492, 0.5658, 0.6126], ["O", 0.247, 0.9735, 0.6145], ["O", 0.1599, 0.0862, 0.4493], ["O", 0.6187, 0.4147, 0.0263], ["O", 0.7362, 0.8895, 0.2245], ["O", 0.8365, 0.2667, 0.6945], ["Sn", 0.6994, 0.9361, 0.3787], ["Sn", 0.7969, 0.747, 0.2069], ["O", 0.4934, 0.2315, 0.9289], ["O", 0.8465, 0.0074, 0.8035], ["O", 0.9654, 0.7377, 0.5255], ["O", 0.5355, 0.3512, 0.7524], ["Nb", 0.0613, 0.7362, 0.3727], ["O", 0.13, 0.8695, 0.8394], ["O", 0.7161, 0.4531, 0.7993], ["O", 0.4199, 0.6481, 0.5], ["O", 0.8247, 0.5878, 0.4423], ["O", 0.6305, 0.3462, 0.5432], ["Sn", 0.1355, 0.0946, 0.6172], ["O", 0.4474, 0.18, 0.5933], ["O", 0.227, 0.2355, 0.6167], ["O", 0.3814, 0.1751, 0.3955], ["O", 0.6004, 0.0545, 0.3946], ["O", 0.0717, 0.5959, 0.448], ["O", 0.4278, 0.3952, 0.4183], ["O", 0.113, 0.0798, 0.7866], ["Nb", 0.2995, 0.5838, 0.6148], ["Nb", 0.7772, 0.4084, 0.9567], ["O", 0.3306, 0.4163, 0.8599], ["Nb", 0.0172, 0.9793, 0.8509], ["O", 0.8138, 0.5611, 0.958], ["O", 0.3773, 0.6799, 0.2604], ["Sn", 0.4268, 0.5499, 0.3543], ["O", 0.2095, 0.4368, 0.2277], ["O", 0.2025, 0.3299, 0.4146], ["O", 0.1166, 0.4201, 0.9896], ["O", 0.5095, 0.9387, 0.5896], ["O", 0.9631, 0.2715, 0.1339], ["O", 0.7257, 0.4046, 0.3089], ["O", 0.0149, 0.9476, 0.654], ["O", 0.8819, 0.7516, 0.0624], ["Sn", 0.334, 0.2008, 0.9798], ["Sn", 0.9404, 0.5583, 0.5538], ["Sn", 0.6278, 0.6074, 0.7748], ["Sn", 0.2533, 0.4546, 0.0682], ["O", 0.3551, 0.9567, 0.3989], ["O", 0.9185, 0.8283, 0.8452], ["Nb", 0.4994, 0.8995, 0.7423], ["Sn", 0.769, 0.8599, 0.7803], ["O", 0.7456, 0.2613, 0.9272], ["Nb", 0.2528, 0.7109, 0.1816], ["O", 0.2662, 0.5397, 0.4274], ["Nb", 0.2054, 0.969, 0.3697], ["O", 0.032, 0.4168, 0.5145], ["O", 0.7548, 0.7019, 0.8253], ["O", 0.6271, 0.9054, 0.8368], ["Nb", 0.899, 0.6857, 0.9257], ["O", 0.4846, 0.4898, 0.209], ["O", 0.5904, 0.5744, 0.399], ["Sn", 0.5762, 0.6913, 0.5287], ["O", 0.6567, 0.183, 0.7339], ["O", 0.7991, 0.4133, 0.119], ["O", 0.9881, 0.1547, 0.5911], ["O", 0.3434, 0.0484, 0.0239], ["O", 0.9288, 0.3848, 0.9089], ["O", 0.8483, 0.969, 0.4356], ["O", 0.4, 0.6045, 0.712], ["Sn", 0.6431, 0.4804, 0.1823], ["O", 0.9896, 0.4478, 0.286], ["O", 0.2421, 0.8374, 0.0949], ["O", 0.1825, 0.5029, 0.719], ["Sn", 0.2255, 0.8453, 0.7107], ["Sn", 0.1988, 0.9902, 0.0681], ["Nb", 0.8892, 0.3472, 0.2455], ["O", 0.0351, 0.6224, 0.9169], ["O", 0.3703, 0.3462, 0.0579], ["O", 0.7961, 0.8522, 0.6196], ["O", 0.949, 0.5596, 0.7192], ["O", 0.1722, 0.1854, 0.0216], ["O", 0.5781, 0.7492, 0.6893], ["O", 0.2002, 0.808, 0.3209], ["O", 0.0497, 0.9774, 0.0052], ["Sn", 0.9306, 0.29, 0.5413]]}, "run_times": ["r²SCAN and HSE06 on the channel in our DFT code, 2 runs (3 to 12 atoms): 22 to 28 s each on 16 vCPUs (AMD EPYC, Intel Xeon).", "melt, quench and vibrations of the glass with PET-MAD, 6 runs (112 atoms): 1,135 to 2,497 s each on 4 vCPUs (AMD EPYC, Intel Xeon).", "r²SCAN relaxation of the glass in our DFT code, 6 runs (112 atoms): 429 to 969 s each on 16 vCPUs (AMD EPYC, Intel Xeon).", "levels of the glass in our DFT code, once with HSE06 and twice with dielectric-dependent PBE0, 6 runs (112 atoms): 413 to 642 s each on 16 vCPUs (AMD EPYC).", "melt and quench of the film with PET-MAD, 16 runs (124 atoms): 778 to 4,489 s each on 4 vCPUs (AMD EPYC, Intel Xeon).", "relaxation of the sheet on the film with PET-MAD and D3, 16 runs (160 atoms): 489 to 1,109 s each on 4 vCPUs (AMD EPYC).", "r²SCAN+rVV10 relaxation of the stack in our DFT code, 16 runs (160 atoms): 60 to 154 s each on 16 vCPUs (AMD EPYC, Intel Xeon)."]}